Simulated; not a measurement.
{"formula": "Na2Ti3O7", "space_group": "P2_1/m", "property": "relaxed structure and ground state", "method": {"name": "BEEF-vdW", "program": "VASP 6.6.1", "in_general": "The crystal is relaxed with density functional theory in VASP, a plane-wave PAW code, using BEEF-vdW, a nonlocal van der Waals functional that was trained on molecules, solids and surfaces, with spin. DFT starts from a learned potential's guess (PET-MAD or PET-OMat) where that lies near the starting structure, and from the starting structure too where the guess goes far. A few collinear magnetic orders are tried wherever a moment survives, and the relaxation keeps the starting symmetry unless such an order lowers it. All this is at 0 K, for perfectly ordered crystals, without zero-point energy, spin–orbit coupling or a Hubbard U. VASP gives the energies, forces and stresses, and our own optimiser moves the atoms and the cell, with the stress corrected for the finite cutoff."}, "structure": {"cell": {"a": 8.656, "b": 3.815, "c": 9.273, "beta": 101.71}, "sites": [["Na", "2e", 0.0026, 0.25, 0.1562], ["Na", "2e", 0.1835, 0.25, 0.595], ["Ti", "2e", 0.532, 0.25, 0.2786], ["Ti", "2e", 0.6486, 0.25, 0.9847], ["Ti", "2e", 0.7479, 0.25, 0.6725], ["O", "2e", 0.3052, 0.25, 0.3185], ["O", "2e", 0.4148, 0.25, 0.0444], ["O", "2e", 0.5135, 0.25, 0.7527], ["O", "2e", 0.6515, 0.25, 0.4594], ["O", "2e", 0.7197, 0.25, 0.1858], ["O", "2e", 0.8248, 0.25, 0.9087], ["O", "2e", 0.9424, 0.25, 0.6538]], "relaxed_in": "BEEF-vdW", "starting_structure": "a measured one from the Crystallography Open Database", "before_relaxation": {"space_group": "P2_1/m", "cell": {"a": 8.571, "b": 3.804, "c": 9.135, "beta": 101.57}, "sites": [["Na", "2e", 0.008, 0.25, 0.154], ["Na", "2e", 0.182, 0.25, 0.595], ["Ti", "2e", 0.5278, 0.25, 0.2806], ["Ti", "2e", 0.642, 0.25, 0.9811], ["Ti", "2e", 0.7467, 0.25, 0.673], ["O", "2e", 0.291, 0.25, 0.313], ["O", "2e", 0.405, 0.25, 0.031], ["O", "2e", 0.497, 0.25, 0.745], ["O", "2e", 0.64, 0.25, 0.473], ["O", "2e", 0.721, 0.25, 0.195], ["O", "2e", 0.814, 0.25, 0.885], ["O", "2e", 0.938, 0.25, 0.645]]}}, "values": {"volume_Å3_per_atom": 12.49, "density_g_per_cm3": 3.34, "formation_energy_eV_per_atom": -2.791, "band_gap_eV": 3.03, "least_direct_gap_eV": 3.06, "magnetic_order": "none"}, "measured": ["Measured at an unlisted temperature: a = 8.571 Å, b = 3.804 Å, c = 9.135 Å and β = 101.57° (Andersson and Wadsley, Acta Crystallographica 14, 1245, 1961; COD 2310331). The relaxed volume is 2.8% larger. In the measured cell, the relaxed fractional coordinates put every atom within 0.22 Å of its measured place. One O atom's nearest neighbours in the measured crystal include Ti at 1.91 Å, and in the relaxed one those two lie 2.16 Å apart."], "notes_on_the_results": {"notes": ["Relaxed Na₂Ti₃O₇: space group P2_1/m, 24 atoms in the primitive cell, 12.49 Å³ per atom, 3.34 g/cm³", "Neighbours: Na1 has 7 O at 2.49 to 2.74 Å. Na2 has 9 O at 2.26 to 3.02 Å. Ti1 and Ti2 have 6 O at 1.78 to 2.23 Å [TiO₆ octahedron, uneven bonds, angles 78 to 105°]. Ti3 has 6 O (1 at 1.73 and 5 at 1.97 to 2.30 Å) [TiO₆ octahedron, uneven bonds, angles 76 to 104°]. O1 has 3 Ti (2 at 1.97 and 1 at 2.07 Å) and 1 Na at 2.74 Å. O2 has 4 Ti (2 at 1.99 and 2 at 2.20 Å). O3 has 4 Ti (2 at 1.96, 1 at 2.23 and 1 at 2.30 Å, the nearest two 154° apart) and 1 Na at 2.93 Å. O4 has 2 Ti at 1.78 and 1.98 Å (170° apart) and 2 Na at 2.50 Å. O5 has 2 Ti at 1.84 and 1.99 Å (108° apart) and 3 Na (1 at 2.52 and 2 at 2.79 Å). O6 has 2 Ti at 1.81 and 2.16 Å (107° apart) and 3 Na (1 at 2.49 and 2 at 2.57 Å). O7 has 1 Ti at 1.73 Å and 5 Na (1 at 2.26, 2 at 2.58 and 2 at 3.02 Å). The shortest Na–Ti distance is 3.07 Å, Ti–Ti 3.09 Å and Na–Na 3.46 Å.", "DFT ends in this structure both from the starting structure and from a learned potential's guess.", "Formation energy: −2.791 eV per atom, from bcc Na (space group Im-3m), hcp Ti (space group P6_3/mmc) and O₂ molecules.", "Magnetism: no moments survive from a start with parallel spins.", "Band gap (BEEF-vdW): 3.03 eV, indirect, from Γ to the zone-boundary point k = (0, 0, 0.5). The least direct gap is 3.06 eV, at Γ. Here k is in the reciprocal axes of the conventional cell."]}, "run_times": {"this_calculation": ["The learned potential PET-MAD, first guess at the structure, which DFT may not use (24 atoms): 17 s on 4 vCPUs (Intel Xeon).", "VASP, BEEF-vdW single point, 3 runs (24 atoms): from 89 s (16 k-points, spin-polarised, light settings) to 2.4 min (72 k-points) on 32 vCPUs, summing to 5.4 min.", "The learned potential PET-OMat, finite-difference Hessian to precondition DFT's relaxation, 2 runs (24 atoms): 9 to 14 s each on 4 vCPUs (AMD EPYC).", "VASP, BEEF-vdW relaxation, 2 runs (24 atoms): 4.5 min (16 k-points, 4 steps) and 7.0 min (12 k-points, 10 steps) on 32 vCPUs (AMD EPYC).", "VASP, BEEF-vdW single point with band energies (24 atoms, 30 k-points, bands at 114 k-points): 7.9 min on 32 vCPUs (AMD EPYC).", "Together these used 13 vCPU-hours."]}}